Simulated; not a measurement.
{"formula": "Ag3Sn2Si3P6", "space_group": "I-43m", "property": "point defect", "of": {"defect": "Ag vacancy"}, "method": {"name": "r²SCAN supercell at one k-point, searched from several starting structures in PBEsol, corrected for its size, and set against HSE06's band edges", "program": "VASP 6.6.1, with our DFT code for the band edges and the permittivity, and pydefect 0.10.1 for the correction", "known_error": "This sort of defect wasn't checked systematically, but donors' levels deeper than 0.1 eV were 0.4 eV from measured ones on average, and anion vacancies' 0.6 eV; formation energies were 0.5 eV off for Schottky and Frenkel pairs, nearly all in halides, and a like calculation of neutral oxygen vacancies was 0.8 eV off."}, "notes": ["Charges from +3 to −1 were calculated, in a supercell of 56 atoms whose images lie 10.4 Å apart. There, at one mean-value k-point, away from Γ, VASP relaxed eight defect structures with PBEsol, and then, with r²SCAN, the best at each charge that the defect held. A relaxation stops, often at its first step in the second functional, once it is predicted to gain under 4 meV more in the first or 8 meV in the second, and that gain is counted. One that runs out of steps may have up to 50 meV left. The size correction (after Kumagai and Oba) uses a static permittivity of 19.6, from our DFT code's perturbation theory with r²SCAN. That functional gives this crystal a direct gap of only 0.40 eV, so the permittivity is a rough one, from a coarse k-mesh that avoids the points of high symmetry."], "caution": "The crystal's structure or ground state is in some doubt; see the notes after the results.", "values": {"host_band_gap_eV": 0.51, "stable_charges": [0, -1], "transition_levels": [{"charges": "0/-1", "above_valence_band_eV": 0.02, "below_conduction_band_eV": 0.49, "kind": "shallow acceptor"}], "formation_energy_with_fermi_level_at_valence_band_top_eV": {"0": 0.01, "-1": 0.04}, "formation_energy_with_fermi_level_in_mid_gap_eV": -0.22, "growth_for_these_energies": {"favours_the_defect": "most", "chemical_potentials_from_elements_at_0_K_eV": {"Ag": -0.3}, "in_equilibrium_with": ["elemental Sn", "solid SiP₂ from the Materials Project"]}, "opposite_growth": {"chemical_potentials_from_elements_at_0_K_eV": {"Ag": 0.0}, "in_equilibrium_with": ["elemental Ag"], "adds_to_formation_energy_eV": 0.3}}, "structure": {"cell": {"a": 10.407}, "sites": [["Ag", "12e", 0.1966, 0, 0], ["Sn", "8c", 0.2053, 0.2053, 0.2053], ["Si", "12d", 0.25, 0.5, 0], ["P", "24g", 0.1257, 0.1257, 0.6266]], "relaxed_in": "r²SCAN", "starting_structure": "a measured one from the Crystallography Open Database"}, "ground_state": {"method": "r²SCAN", "program": "our DFT code", "energy_above_hull_meV_per_atom": 0, "magnetic_order": "none"}, "notes_on_the_results": {"notes": ["Aligned by the mean electrostatic potential, HSE06's valence-band top lies 0.08 eV below r²SCAN's, and its conduction-band bottom 0.06 eV above r²SCAN's, whose gap is 0.36 eV with the supercell's settings. These values leave out spin–orbit coupling, which hardly changes the ground state's gap. Unless it is said below, a deep level stays put while those edges move, so its depth changes by that edge's shift.", "The level (0/−1) is shallow: no deeper state of its hole was found by a search that began in PBEsol, and a hydrogen-like model with a calculated band mass of 0.67 free-electron masses binds it by roughly 0.024 eV.", "At a charge of −1, its 2 nearest P (at first 2.61 Å away) move about 0.1 Å inwards, its 4 nearest Ag (at first 2.89 Å away) move by under 0.05 Å on average, and its 2 nearest Sn (at first 3.02 Å away) move about 0.1 Å inwards.", "With the Fermi level less than 0.47 eV below the conduction-band bottom its energy is below zero, so it would form until it had pushed the Fermi level back.", "The remaining notes are on the crystal's structure and ground state.", "In r²SCAN, a gap as narrow as this crystal's is often half the real one, or less."]}, "run_times": {"this_property": ["Our DFT code, r²SCAN single point (28 atoms, 3×3×3 k-mesh): 10 s on 4 vCPUs (Intel Xeon 6975P-C).", "Our DFT code, HSE06 single point with band energies (28 atoms, 3×3×3 k-mesh, bands at 2 k-points): 2.4 min on 16 vCPUs (AMD EPYC).", "Our DFT code, r²SCAN single point with band energies (28 atoms, 32 k-points, bands at 4 k-points): 20 s on 4 vCPUs (AMD EPYC 9R45).", "Our DFT code, r²SCAN DFPT permittivity and Born charges with their ground state (28 atoms, 3×3×3 k-mesh): 5.4 min on 16 vCPUs (AMD EPYC).", "Our DFT code, r²SCAN DFPT Γ-point phonons with their ground state (28 atoms, 3×3×3 k-mesh): 3.0 min on one H100 GPU.", "pydefect, finite-size charge corrections, 7 runs: 2 to 3 s each on 4 vCPUs, summing to 20 s.", "Its runs, timed or not, include those on the perfect crystal, and any on an element, but not those behind its hull of competing phases."]}}